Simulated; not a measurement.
{"formula": "W3MoFe8", "space_group": "P3m1", "property": "Bader charges", "method": {"name": "r²SCAN, with Bader's analysis of the density", "program": "our DFT code", "known_error": "In our tests on over 100 crystals, our DFT code's and VASP's mean charges of an element differed by 0.01 e in the median, and by about 0.3 e at most, in perchlorates, where our DFT code's match a calculation with all the electrons."}, "notes": ["A Bader charge is not an oxidation state: in a salt it's usually smaller, and in an alloy it also counts how the atoms share the space.", "Our own script averages the atoms' charges, and gives any maximum of the density on a bond between two like atoms of a non-metal or metalloid to those atoms.", "Electrons between the atoms, as in an electride, count as an atom's unless the density has a maximum there.", "The values leave out spin–orbit coupling.", "The remaining notes are on the crystal's structure and ground state.", "r²SCAN puts the magnetic metals Cr, Fe and Co too low in energy beside many of their compounds, so one that has been made can seem unstable, most of all where that element is among its competing phases.", "r²SCAN can give a metal moments that are too large, or that the real one lacks, and can choose the wrong order."], "values": {"mean_charges_e": {"W": 0.21, "Mo": 0.37, "Fe": -0.12}, "mean_basin_volumes_Å3": {"W": 16.5, "Mo": 15.2, "Fe": 11.3}}, "structure": {"cell": {"a": 4.789, "c": 7.811}, "sites": [["W", "1a", 0, 0, 0], ["W", "1a", 0, 0, 0.3791], ["W", "1b", "1/3", "2/3", 0.4989], ["Mo", "1b", "1/3", "2/3", 0.8789], ["Fe", "1c", "2/3", "1/3", 0.4392], ["Fe", "1c", "2/3", "1/3", 0.9392], ["Fe", "3d", 0.4969, 0.5031, 0.1894], ["Fe", "3d", 0.8365, 0.1635, 0.689]], "relaxed_in": "r²SCAN", "starting_structure": "a calculated one from the Alexandria database"}, "ground_state": {"method": "r²SCAN", "program": "our DFT code", "energy_above_hull_meV_per_atom": 136, "magnetic_order": "ferromagnetic"}, "run_times": {"this_property": ["Our DFT code, r²SCAN single point with Bader charges (12 atoms, 864 k-points, spin-polarised): 83 s on 16 vCPUs (AMD EPYC)."]}}